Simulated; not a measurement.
{"formula": "Sc2Ni3Zn2", "space_group": "R-3m", "property": "electric field gradients and quadrupole couplings", "method": {"name": "r²SCAN", "program": "our DFT code", "known_error": "In our tests on 74 crystals, 83 quadrupole couplings of various elements lay typically 10% from the measured ones, and within 25% four times in five, though small ones can be far off."}, "notes": ["The gradients are for atoms at rest. Vzz is the tensor's principal value of largest size. A coupling is the size of eQVzz/h, for the isotope's tabulated quadrupole moment Q (Stone, IAEA, INDC(NDS)-0833, 2021). A site's number counts its element's sites in the structure's order."], "caution": "Some of these results are doubtful; see the notes after them.", "values": {"sites": {"Sc": {"Vzz_1e21_V_per_m2": 3.8, "asymmetry": 0.0, "Vzz_axis": "along c (towards a neighbouring Ni)", "isotope": "45Sc", "quadrupole_coupling_size_MHz": 20.2, "highest_NQR_line_MHz": 4.33}, "Ni1": {"Vzz_1e21_V_per_m2": -3.07, "asymmetry": 0.0, "isotope": "61Ni", "quadrupole_coupling_size_MHz": 12.0, "highest_NQR_line_MHz": 6.02}, "Ni2": {"Vzz_1e21_V_per_m2": 1.85, "asymmetry": 0.0, "isotope": "61Ni", "quadrupole_coupling_size_MHz": 7.24, "highest_NQR_line_MHz": 3.62}, "Zn": {"Vzz_1e21_V_per_m2": -4.98, "asymmetry": 0.0, "isotope": "67Zn", "quadrupole_coupling_size_MHz": 14.7, "highest_NQR_line_MHz": 4.41}}}, "structure": {"cell": {"a": 4.329, "c": 18.981}, "sites": [["Sc", "6c", 0, 0, 0.3922], ["Ni", "3a", 0, 0, 0], ["Ni", "6c", 0, 0, 0.256], ["Zn", "6c", 0, 0, 0.1315]], "relaxed_in": "r²SCAN", "starting_structure": "a calculated one from the Alexandria database"}, "ground_state": {"method": "r²SCAN", "program": "our DFT code", "energy_above_hull_meV_per_atom": 91, "magnetic_order": "none"}, "notes_on_the_results": {"notes": ["The gradient at Ni1 and Ni2 is less sure than the known error says. In our repeats of gradients over 0.3 × 10²¹ V/m² that passed our other checks, our DFT code's and VASP's sizes differed by over a quarter at 17 of 48 sites of Ni and 12 of 44 of Ir, against 4% of all others.", "At Ni1, Ni2 and Zn, a coarser mesh of k-points may change the gradient by up to a quarter, or by 0.04 × 10²¹ V/m² where it is small."]}, "run_times": {"this_property": ["Our DFT code, r²SCAN single point with electric field gradients (7 atoms, 4,000 k-points): 17 s on 16 vCPUs (AMD EPYC).", "Our DFT code, r²SCAN single point with electric field gradients (7 atoms, 2,048 k-points): 28 s on 4 vCPUs (AMD EPYC).", "Together these used 6.4 vCPU-minutes."]}}